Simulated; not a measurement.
{"property": "capture of carriers at a defect's level", "host": "SiGe, ordered as zinc blende (the real alloy is random)", "formula": "SiGe", "space_group": "F-43m", "defect": "an interstitial F next to an interstitial O", "symbol": "F_i–O_i", "level": "(0/-1)", "series": ["Capture at the levels of F_i–O_i in SiGe, ordered as zinc blende (the real alloy is random)", "Capture at the (0/-1) level of F_i in SiGe, ordered as zinc blende (the real alloy is random), alone and with a neighbouring defect", "Capture at the (0/-1) level of O_i in SiGe, ordered as zinc blende (the real alloy is random), alone and with a neighbouring defect"], "method": "Every value is calculated by DFT, and not measured, in our plane-wave PAW DFT code. Each is under its method's name: the screened hybrid HSE06; DD-r²SCAN, which is r²SCAN with a share of 1/ε∞ = 0.081 of unscreened exact exchange; the middle-range hybrid HISS; or plain r²SCAN, whose gap is too narrow. The cell has 216 sites, on r²SCAN's lattice, with a shifted 2×2×2 k-mesh and smooth cutoffs centred on 510 eV (HSE06 and HISS) and 570 eV (DD-r²SCAN and r²SCAN). The defect's runs and the band edges take large frozen cores for Ge. Each charge's start came from a search of many sites, shapes and spins in r²SCAN and HSE06, on an earlier build. HSE06 relaxed those starts. To find two states that a downhill path joins, one charge's structure is then given the other charge and relaxed. Each method relaxed both states at those spins, and followed each along the line through the minima, with closed shells kept unpolarised. Lower electronic states were searched for at both minima's structures, and not at the other points. The points take a looser SCF tolerance than the default, which moved a test's energy by under 0.2 meV. Where the carrier leaves its orbital on the defect, the difference of the two curves is extended as a straight line. Levels have Kumagai and Oba's correction (Phys. Rev. B 89, 195205), and count from that method's own band edges. Cross-sections follow Alkauskas, Yan and Van de Walle (Phys. Rev. B 90, 075202), on each method's anharmonic curves. All take HSE06's electron–phonon coupling with the bands within 26 meV of the edge, uncorrected for the cell's charge, and a point charge's Sommerfeld factor at HSE06's harmonic mean mass. That analysis is by our own code. There is no spin–orbit coupling, dispersion term, vibrational entropy or narrowing of the gap by vibrations.", "lab_check": {"result": "This kind missed most of the marks that were set before it was compared with measurements. Only its levels passed. The figures are HSE06's, mostly for Si, Ge and GaN, and no gate oxide or silicon nitride was checked.", "levels": "Passed in HSE06 and DD-r²SCAN, and missed in the other two. 55 of 57 were found, and missed by 0.13 eV on average (10% of the gap), and by up to 0.67. DD-r²SCAN's missed by 0.13, HISS's by 0.18 and r²SCAN's by 0.28. Differences within a host missed by 0.14 eV, which is 90% of their mean size, though those over 0.2 eV had the right sign in 93% of pairs. The only three in oxides (Ga₂O₃ and ZnO) were all about 0.4 eV too shallow (34 to 71% of their depth). HSE06's gaps of GaN and AlN are 8% too narrow, and the other hybrids' 5 to 16% too wide. Oxides' gaps may be further off.", "relaxation_energies": "Missed. 20 were too large by 0.17 eV on average (53% of the measured mean), as an offset and not a factor, and the other hybrids' were larger still. In GaN about 0.07 eV of that comes from how the measured ones are defined. Changes within a host were good to 28%, and those over 0.1 eV had the right sign in 96% of pairs. Ten phonon energies were 37% too low, largely as they leave out the ions beyond the cell.", "light": "Missed. All 16 energies were too low, by 0.45 eV on average (17%; DD-r²SCAN's missed by 12% and HISS's by 11%) and by up to 1.3 in ZnO, though changes over 0.2 eV within a host all had the right sign. Ten widths in GaN were within 11% on average, but their order was unreliable.", "cross_sections": "Missed badly. 30 of 44 got a value. The 16 that release under three times their relaxation energy were off by a median factor of 10, and by up to 10⁵. The other 14 were off by a median factor of about 6,000, and by up to 10¹⁰ or more, nearly all too low, as were all 7 at attractive centres.", "barriers": "Missed. The cross-sections' own had a value for only 11, which missed by 0.02 eV on average, or as much as their size. Of the 16 classical barriers on the curves, 8 were under 0.1 eV, and the rest were 0.12 to 2.3 eV. So a high barrier or a small cross-section here doesn't show that the real capture is slow."}, "known_error": "A random sample, of 69 levels of 25 defects, was repeated in HSE06 in a cell about twice as large, at one k-point. In gaps over 2 eV the levels moved by 0.3% of the gap on average, the relaxation energies by 1.5% of their mean and the barriers by 5% of theirs. In narrower gaps those were 1.3%, 7% and 27%, the last mostly in a few cases. Cross-sections typically moved under twofold, but at worst by over 10⁵ (in Ge). By the later, fuller set of those repeats, about one in nine distances between the minima, and one in seven Huang–Rhys factors, moved by 10% or more. Searching 26 crossings in all coordinates changed their barriers by about 20% of their mean, and lowered 5 by over 0.1 eV. In a small cell, VASP's HSE06 repeated 172 sums of the two relaxation energies to 0.3% of their mean in the wider gaps, and to 0.5% in the narrower. In one more it ended in another electronic state, and was 55% higher. A barrier that rests on an extended curve is rough. Searching 61 defects again, with three times the random moves, found a lower state at 7 of their 183 stable charges (4%).", "definitions": "Q is the mass-weighted distance along the straight line from the higher charge's minimum (x = 0) to the lower's (x = 1). A charge's relaxation energy is its energy at the other's structure above its own minimum. Its phonon energy is from the cell's curvature along Q about that minimum, and its Huang–Rhys factor counts the phonons in its relaxation. A barrier on the curves is the least classical energy at which the two states meet, with the carrier at its band's edge. Tunnelling or a crossing off the line can make a real activation energy far lower, and a repulsive centre's field adds to it. Marcus's is (released − λ)²/4λ, for the mean relaxation energy λ, where the two are within twofold. A capture is inverted if it releases more than the final charge's relaxation energy. Light's energies are vertical ones, between the level and that band's edge. They're given where they lie in the gap and both charges keep the carrier on the defect, and don't show that it glows. A width is at half height, for a Gaussian. It takes one vibration along the line for all those in the cell, and so is narrower than they would give wherever soft and stiff ones both take part. A cross-section is for direct capture by many phonons alone, into one final structure, and is the coefficient over √(3kT/m), with the density-of-states mass. It leaves out capture through excited or hydrogen-like states, other vibrations, Auger capture and light, so a real one can be far larger. The carrier is taken to be in its band, though many oxides trap holes by themselves. A host's atom between the sites, with an empty site beside it, has sometimes just swung aside by about 1 Å, with its bonds whole. A small v is a vacancy.", "notes_with_values_in_HSE06_unless_they_name_another_method": ["Some of these results are doubtful; see the notes after them."], "band_gap_eV": {"HSE06": 1.09, "DD-r²SCAN": 1.1, "HISS": 1.35, "r²SCAN": 0.77}, "level_above_valence_band_eV": {"HSE06": 0.21, "DD-r²SCAN": 0.2, "HISS": 0.4, "r²SCAN": 0.03}, "distance_between_the_minima_u½Å": {"HSE06": 2.82, "DD-r²SCAN": 2.72, "HISS": 3.17, "r²SCAN": 2.39}, "longest_move_of_an_atom_Å": {"HSE06": 0.21, "DD-r²SCAN": 0.21, "HISS": 0.25, "r²SCAN": 0.18}, "states": [{"charge": 0, "net_spin_μB": 1, "structure_in_HSE06": "One F lies between the sites, with 1 Si at 1.68 Å. One O lies between the sites, with 1 Si at 1.62 Å and 1 Ge at 1.85 Å. Those two atoms are 2.46 Å apart.", "relaxation_is_a_rough_one_from_an_extended_curve_in": "HSE06, DD-r²SCAN, HISS and r²SCAN", "relaxation_energy_eV": {"HSE06": 0.31, "DD-r²SCAN": 0.29, "HISS": 0.42, "r²SCAN": 0.15}, "phonon_energy_meV": {"HSE06": 17, "DD-r²SCAN": 17, "HISS": 18, "r²SCAN": 16}, "Huang_Rhys_factor": {"HSE06": 18.0, "DD-r²SCAN": 16.0, "HISS": 23.0, "r²SCAN": 9.6}}, {"charge": -1, "net_spin_μB": 0, "structure_in_HSE06": "One F lies between the sites, with 1 Si at 1.77 Å. One O lies between the sites, with 1 Si at 1.63 Å and 1 Ge at 1.80 Å. Those two atoms are 2.42 Å apart.", "relaxation_energy_eV": {"HSE06": 0.46, "DD-r²SCAN": 0.43, "HISS": 0.57, "r²SCAN": 0.34}, "phonon_energy_meV": {"HSE06": 26, "DD-r²SCAN": 26, "HISS": 27, "r²SCAN": 26}, "Huang_Rhys_factor": {"HSE06": 18.0, "DD-r²SCAN": 17.0, "HISS": 21.0, "r²SCAN": 13.0}}], "electron_capture": {"reaction": "F_i–O_i(0) + e⁻ → F_i–O_i(-1)", "centre": "neutral", "energy_released_eV": {"HSE06": 0.88, "DD-r²SCAN": 0.9, "HISS": 0.95, "r²SCAN": 0.74}, "barrier_rests_on_an_extended_curve_in": "HSE06, DD-r²SCAN and r²SCAN", "barrier_on_the_curves_eV": {"HSE06": 0.09, "DD-r²SCAN": 0.11, "HISS": 0.09, "r²SCAN": 0.09}, "Marcus's_barrier_eV": {"HSE06": 0.16, "DD-r²SCAN": 0.2, "HISS": 0.1}, "emitted_light_eV": {"HSE06": 0.43, "DD-r²SCAN": 0.47, "HISS": 0.38, "r²SCAN": 0.4}, "its_width_at_0_K_eV": {"HSE06": 0.22, "DD-r²SCAN": 0.22, "HISS": 0.23, "r²SCAN": 0.21}, "direct_multiphonon_cross_section_at_300_K_cm²": {"HSE06": 3.9e-16, "DD-r²SCAN": 2.3e-16, "HISS": 5.1e-16, "r²SCAN": 4.1e-16}, "its_range_among_the_hybrids_in_decades": 0.3, "in_HSE06": {"coupling_eV_per_u½Å": 0.031, "coupling_taken_at": "F_i–O_i(0)", "Sommerfeld_factor_at_300_K": 1.0, "coefficient_at_300_K_cm³_per_s": 8e-09, "cross_section_cm²": {"150 K": 6.7e-17, "450 K": 7.7e-16}, "its_activation_energy_near_300_K_eV": 0.05}}, "hole_capture": {"reaction": "F_i–O_i(-1) + h⁺ → F_i–O_i(0)", "centre": "attractive", "energy_released_eV": {"HSE06": 0.21, "DD-r²SCAN": 0.2, "HISS": 0.4, "r²SCAN": 0.03}, "barrier_rests_on_an_extended_curve_in": "HSE06, DD-r²SCAN, HISS and r²SCAN", "barrier_on_the_curves_eV": {"HSE06": 0.01, "DD-r²SCAN": 0.01, "HISS": 0.0, "r²SCAN": 0.03}, "Marcus's_barrier_eV": {"HSE06": 0.02, "DD-r²SCAN": 0.02, "HISS": 0.0}, "absorbed_light_that_frees_the_carrier_eV": {"HSE06": 0.66, "DD-r²SCAN": 0.63, "HISS": 0.98, "r²SCAN": 0.37}, "doubts_on_the_cross_section": "A value over 9.2e-14 cm² passes what s-wave scattering allows at 300 K, so it only shows that the capture is very fast.", "direct_multiphonon_cross_section_at_300_K_cm²": {"HSE06": 3.3e-13, "DD-r²SCAN": 3.8e-13, "HISS": 7.5e-13, "r²SCAN": 1.1e-13}, "its_range_among_the_hybrids_in_decades": 0.4, "in_HSE06": {"coupling_eV_per_u½Å": 0.042, "coupling_taken_at": "F_i–O_i(0)", "Sommerfeld_factor_at_300_K": 5.4, "coefficient_at_300_K_cm³_per_s": 5.7e-06, "cross_section_cm²": {"150 K": 6.6e-13, "450 K": 2.1e-13}, "its_activation_energy_near_300_K_eV": -0.03}}, "agreement_between_methods": {"the_level_lies": {"in the gap's lower half": "HSE06, DD-r²SCAN, HISS and r²SCAN"}, "the_lower_barrier_on_the_curves_is": {"the hole's": "HSE06, DD-r²SCAN, HISS and r²SCAN"}, "the_electron's_capture_is": {"inverted": "HSE06, DD-r²SCAN, HISS and r²SCAN"}, "the_hole's_capture_is": {"not inverted": "HSE06, DD-r²SCAN, HISS and r²SCAN"}, "range_of_λ_among_the_hybrids_as_percent_of_its_mean": 33}, "atoms_in_HSE06": {"orbital_that_takes_the_carrier": "By Löwdin's projections at x = 0.5 and one k-point, which can make like atoms differ, it has 31% on Ge2 (mostly p) and 7% on Si1 (mostly p), and 15% on the half of the atoms that is furthest from the defect.", "bonds_and_near_distances_that_change_most_Å_from_0_to_-1": ["Si1–Ge2 2.867 → 2.497", "Si1–F1 1.677 → 1.772", "Ge1–O1 1.846 → 1.801", "Si8–Ge7 2.403 → 2.374", "Si2–Ge1 2.417 → 2.389", "Si7–Ge2 2.394 → 2.418"], "columns": "atom | place at x = 0, in Å from the defect's middle | move to x = 1, in Å | moments at x = 0 and 1, in μB", "nearest_atoms": ["F1 | 0.42 0.42 1.08 | -0.03 -0.03 -0.08 | 0.01 0.00", "O1 | -0.42 -0.42 -1.08 | 0.07 0.07 -0.10 | 0.05 0.00", "Si1 | -0.69 -0.69 0.50 | -0.08 -0.08 -0.16 | 0.09 0.00", "Ge1 | 0.81 0.81 -1.66 | 0.06 0.06 -0.02 | 0.02 0.00", "Si2 | 2.02 2.02 0.05 | 0.00 0.00 0.02 | 0.00 0.00", "Ge2 | -2.27 -2.27 -1.30 | 0.06 0.06 0.19 | 0.35 0.00", "Si3 | 1.99 -0.84 2.88 | -0.02 0.00 -0.02 | 0.02 0.00", "Si4 | -0.84 1.99 2.88 | 0.00 -0.02 -0.02 | 0.02 0.00", "Ge3 | 0.60 -2.36 1.58 | -0.03 0.05 -0.04 | 0.03 0.00", "Ge4 | -2.36 0.60 1.58 | 0.05 -0.03 -0.04 | 0.03 0.00", "Ge5 | 3.36 0.58 1.47 | -0.01 0.00 0.01 | 0.00 0.00", "Ge6 | 0.58 3.36 1.47 | 0.00 0.00 0.01 | 0.00 0.00", "Si5 | -0.79 2.11 -2.82 | 0.02 0.02 -0.01 | 0.00 0.00", "Si6 | 2.11 -0.79 -2.82 | 0.02 0.02 -0.01 | 0.00 0.00", "Si7 | -3.55 -0.78 -2.67 | 0.04 -0.06 0.06 | 0.03 0.00", "Si8 | -3.61 -3.61 0.14 | -0.03 -0.03 -0.03 | 0.06 0.00", "Ge7 | -4.98 -4.98 -1.29 | -0.03 -0.03 0.00 | 0.05 0.00"]}, "curves_in_HSE06": {"columns": "x | Q in u½Å | the cell's energy in eV above its own minimum, of F_i–O_i(0) | of F_i–O_i(-1). Brackets mark a point that the curve leaves out, as one charge's electrons are changing their state there or before it, and a dash one that wasn't obtained.", "points": ["-2.77 | -7.83 | 2.642 | –", "-2.11 | -5.95 | 1.431 | (2.615)", "-1.42 | -4.00 | 0.613 | (1.760)", "-0.70 | -1.99 | 0.147 | (1.062)", "0.00 | 0.00 | 0.000 | 0.455", "0.25 | 0.71 | 0.018 | 0.278", "0.50 | 1.41 | 0.069 | 0.134", "0.75 | 2.12 | (0.145) | 0.036", "1.00 | 2.82 | (0.211) | 0.000", "1.50 | 4.23 | (0.445) | 0.190", "1.87 | 5.26 | (0.901) | 0.645", "2.22 | 6.26 | – | 1.445", "2.55 | 7.20 | – | 2.649"]}, "host_crystal": {"primitive_cell_Å": ["2.7734 -2.7734 0.0000", "-2.7734 0.0000 -2.7734", "2.7734 2.7734 0.0000"], "supercell_matrix": [[3, 6, 3], [3, 0, 3], [3, 0, -3]], "nearest_image_Å": 16.6, "means_over_directions_in_HSE06": {"optical_permittivity": 12.37, "static_permittivity": 12.4}, "masses_of_one_band_and_valley_in_HSE06": {"electron": {"density_of_states": 0.33, "harmonic_mean": 0.26}, "hole": {"density_of_states": 0.46, "harmonic_mean": 0.16}}}, "notes_on_the_results": {"notes_with_values_in_HSE06_unless_they_name_another_method": ["F_i–O_i(0) is never the lowest charge (a negative U), by at least 0.23 eV: +1 and -1 are equal at 0.43 eV from the valence band's edge."]}, "run_times": ["HSE06 relaxation and search for lower electronic states in our DFT code, 3 runs (218 atoms): 50 to 64 s each on one H100.", "HSE06 in our DFT code: both charges' relaxations, the points of both curves, and the searches for lower electronic states (218 atoms): 604 s on one H100.", "HSE06 relaxation of the perfect supercell, and band edges in the primitive cell, in our DFT code (216 atoms): 23 s on one H200.", "HSE06 electron–phonon couplings with the band edges in our DFT code (218 atoms): 446 s on one H100.", "DD-r²SCAN in our DFT code: both charges' relaxations, the points of both curves, and the searches for lower electronic states (218 atoms): 1,180 s on one H100.", "DD-r²SCAN relaxation of the perfect supercell, and band edges in the primitive cell, in our DFT code (216 atoms): 24 s on one H200.", "HISS in our DFT code: both charges' relaxations, the points of both curves, and the searches for lower electronic states (218 atoms): 588 s on one H100.", "HISS relaxation of the perfect supercell, and band edges in the primitive cell, in our DFT code (216 atoms): 33 s on one H100.", "r²SCAN in our DFT code: both charges' relaxations, the points of both curves, and the searches for lower electronic states (218 atoms): 6,078 s on 32 vCPUs (Intel Xeon 6975P-C).", "r²SCAN relaxation of the perfect supercell, and band edges in the primitive cell, in our DFT code (216 atoms): 63 s on 32 vCPUs (AMD EPYC)."]}